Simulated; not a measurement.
{"formula": "MnCrGeO6", "space_group": "P4_2nm", "property": "Bader charges", "method": {"name": "r²SCAN+U (U = 1.7 eV on Mn and 1 eV on Cr), with Bader's analysis of the density", "program": "our DFT code", "known_error": "In our tests on over 100 crystals, our DFT code's and VASP's mean charges of an element differed by 0.01 e in the median, and by about 0.3 e at most, in perchlorates, where our DFT code's match a calculation with all the electrons."}, "notes": ["A Bader charge is not an oxidation state: in a salt it's usually smaller, and in an alloy it also counts how the atoms share the space.", "Our own script averages the atoms' charges, and gives any maximum of the density on a bond between two like atoms of a non-metal or metalloid to those atoms.", "The remaining notes are on the crystal's structure and ground state.", "In our tests on oxides, the gap in r²SCAN with a U missed measured ones by 0.5 eV on average, and was about as often too wide as too narrow.", "r²SCAN+U can choose the wrong magnetic order, or give one to a crystal that really has none."], "values": {"mean_charges_e": {"Mn": 2.07, "Cr": 2.13, "Ge": 2.58, "O": -1.13}, "mean_basin_volumes_Å3": {"Mn": 6.6, "Cr": 6.7, "Ge": 6.0, "O": 10.8}}, "structure": {"cell": {"a": 4.397, "c": 8.702}, "sites": [["Mn", "2a", 0, 0, 0], ["Cr", "2a", 0, 0, 0.332], ["Ge", "2a", 0, 0, 0.6642], ["O", "4c", 0.1956, 0.1956, 0.8307], ["O", "4c", 0.1959, 0.1959, 0.5004], ["O", "4c", 0.1966, 0.1966, 0.1644]], "relaxed_in": "r²SCAN+U (U = 1.7 eV on Mn and 1 eV on Cr)", "starting_structure": "a calculated one from the Alexandria database"}, "ground_state": {"method": "r²SCAN+U", "program": "our DFT code", "energy_above_hull_meV_per_atom": 21, "magnetic_order": "antiferromagnetic"}, "run_times": {"this_property": ["Our DFT code, r²SCAN+U single point with Bader charges (36 atoms, 144 k-points, spin-polarised): 47 s on 16 vCPUs (AMD EPYC)."]}}